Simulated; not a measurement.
{"title": "The residual resistivity of Al2Ca (C15) with a long-range order of 0.01", "composition, at.%": {"Ca": 33.3, "Al": 66.7}, "the perfect crystal": "Al2Ca (C15), Fd-3m (227)", "series": ["The residual resistivity of Al2Ca (C15) as it loses its order", "The residual resistivity of aluminides with a long-range order of about 0"], "method": "The Kubo–Greenwood formula, summed by our own script on the levels and velocities of plane-wave PAW DFT in VASP 6.6.1, in r²SCAN, PBEsol and LDA, all on structures that PBEsol relaxed at 400 eV on 2×2×2 k-points. Each method has one self-consistent run on each cell, on 8 other inequivalent k-points, at 400 eV, with a Gaussian smearing of 0.1 eV and the PBE PAW datasets Al and Ca_sv. The runs have no spin, and no moments were tried. A periodic cell conducts perfectly by itself, so each one's conductivity, as a mean over directions, was summed with an added scattering rate η of 0.1 to 0.5 eV (a Lorentzian's half width), and fitted to 1/(ρ + aη) + cη. The result is the cells' mean ρ, and the extrapolation is our own. The atoms are at rest, so it leaves out phonons, as well as grain boundaries, surfaces, spin–orbit coupling and localisation beyond the cell.", "structures found by": "Three supercells of different shapes each had 68 Ca and 136 Al sites. In each, 45 random atoms of each element swapped places. The long-range order is 1 less the shares of each element's sites that hold the other, so that 0 is random. Each cell was shaken and relaxed on the learned potential PET-MAD, and PBEsol then relaxed its atoms and its cell. The disorder is frozen in, and wasn't annealed. We didn't calculate whether the crystal would hold so much, or would hold it in this form, so a real film may instead have other defects, clusters or a second phase.", "our tests": "We compared about 680 of our results with about 3 defects for each 100 sites, in PBEsol, with the dilute limit by another method and program, which they needn't match exactly. In hosts with ample carriers, about 530 defects with no spin gave a median of 0.99 times that limit, with four fifths between 0.78 and 1.22 times, and all between 0.3 and 2.5. Another 70 weak scatterers, whose limit is under 5 µΩ·cm, gave 0.8 to 2.3 times, and 34 that were run with spin 0.2 to 1.9. In semimetals and other hosts with few carriers, 46 gave 0.1 to 3.3 times. That leaves out the cases that we call unresolved and ten whose guests lay in another place, and no larger amount was compared. The functionals share these errors, so their spread is no bound on them.", "lab check": "This method narrowly passed its lab check on crystals. r²SCAN (or PBEsol, for three with moments) was off by a factor of 1.32 on average, where our limit for passing is 1.35, against the measured residual resistivities of 21 crystals with 2 to 26% of vacancies or solutes. It gave 0.6 to 1.3 times the measured value, but 3.5 times for one nitride whose perfect crystal is unstable. It put in the right order all ten pairs that differ only in amount, and whose measured values differ by over 20%. None had interstitials or exchanged atoms, and none was of NiAl, TiN, Ru, Mo, Rh or Ir.", "doubts": ["Some of these results are doubtful; see the notes after them."], "results": {"r²SCAN": {"the residual resistivity, in µΩ·cm": 172, "the same from each cell alone, µΩ·cm": [165, 168, 183], "the same from η of 0.2 to 0.6 eV, µΩ·cm": 168, "states at the Fermi level, per eV and atom": 0.43, "the perfect crystal's states there": 0.38, "energy over the perfect crystal, eV per atom": 0.22}, "PBEsol": {"the residual resistivity, in µΩ·cm": 149, "the same from each cell alone, µΩ·cm": [144, 148, 156], "the same from η of 0.2 to 0.6 eV, µΩ·cm": 147, "states at the Fermi level, per eV and atom": 0.48, "the perfect crystal's states there": 0.42, "energy over the perfect crystal, eV per atom": 0.215}, "LDA": {"the residual resistivity, in µΩ·cm": 149, "the same from each cell alone, µΩ·cm": [145, 148, 156], "the same from η of 0.2 to 0.6 eV, µΩ·cm": 147, "states at the Fermi level, per eV and atom": 0.49, "the perfect crystal's states there": 0.43, "energy over the perfect crystal, eV per atom": 0.222}}, "the methods' range, as % of their mean": 15, "each element's rough share of the states at the Fermi level within the atoms' spheres, in r²SCAN, %": {"Ca": 49, "Al": 51}, "the relaxed cells, in PBEsol": {"density, g/cm³": 2.25, "the perfect crystal's density, g/cm³": 2.49, "swelling over the perfect crystal with as many sites, % by volume (unsure by 0.5 points or more)": 11.0, "the largest principal strain of any cell against the perfect crystal, at equal volumes, % (unsure by up to 2 points)": 6.7, "rms move of the atoms from their sites, Å": 1.45, "shortest and typical distance from an atom of the first element to the nearest of the second, Å": {"Ca–Ca": [3.13, 3.5], "Ca–Al": [2.86, 3.06], "Al–Al": [2.53, 2.66]}}, "the first cell": {"vectors, Å": [[3.791, -12.449, 8.428], [-12.64, -8.52, -3.911], [7.994, -7.65, -16.088]], "atoms, Å": [["Al", 3.83, -11.46, -12.56], ["Al", -0.31, -14.83, -16.25], ["Al", 0.46, -11.5, -15.36], ["Al", 0.4, -13.83, -13.9], ["Al", 2.82, -12.57, -14.78], ["Al", -5.11, -17.06, -14.31], ["Al", 4.75, -10.68, -15.21], ["Al", 5.04, -8.86, -13.2], ["Al", 6.52, -10.95, -12.8], ["Al", -0.54, -18.0, -10.03], ["Al", 1.29, -16.46, -8.7], ["Al", -3.31, -18.3, -9.4], ["Al", 2.79, -13.98, -12.44], ["Al", 4.8, -13.39, -8.17], ["Al", 0.26, -16.62, -14.04], ["Al", 2.64, -14.25, -9.64], ["Al", 8.06, -11.36, -10.49], ["Al", -0.89, -17.41, -16.4], ["Al", 4.15, -20.58, -3.71], ["Al", -2.35, -12.12, -14.94], ["Al", 1.06, -22.69, -4.44], ["Al", -1.93, -12.95, -12.31], ["Al", 3.15, -21.58, -5.92], ["Al", 7.66, -17.4, -3.29], ["Al", -1.15, -23.36, -6.09], ["Al", 4.76, -19.31, -6.46], ["Al", 4.77, -17.55, -4.3], ["Al", 6.69, -19.64, -4.52], ["Al", 7.02, -17.44, -6.1], ["Al", 0.51, -21.28, -6.76], ["Al", -4.39, -20.68, -8.26], ["Al", 1.55, -10.73, -6.38], ["Al", -3.21, -13.44, -8.73], ["Al", 2.94, -9.13, -8.2], ["Al", -7.0, -14.63, -9.66], ["Al", 0.62, -9.86, -9.26], ["Al", 2.57, -11.74, -8.88], ["Al", 2.72, -9.35, -11.21], ["Al", -4.5, -12.41, -12.36], ["Al", 4.84, -7.49, -10.83], ["Al", 1.49, -13.05, -1.56], ["Al", -2.22, -21.12, -6.8], ["Al", -1.11, -19.5, -4.87], ["Al", -0.81, -18.95, -7.49], ["Al", -7.18, -18.6, -5.05], ["Al", 1.15, -15.34, -6.31], ["Al", 2.79, -13.22, -6.31], ["Al", -4.61, -15.51, -7.63], ["Al", -2.98, -13.9, -5.99], ["Al", 4.49, -11.03, -6.8], ["Al", 3.47, -8.9, -5.43], ["Al", 6.35, -12.06, -2.49], ["Al", -6.76, -21.87, -1.28], ["Al", 0.75, -20.28, -2.98], ["Al", 0.49, -17.51, -1.68], ["Al", -1.15, -7.85, -9.26], ["Al", 2.83, -18.48, -2.71], ["Al", -5.26, -20.48, -3.53], ["Al", 5.51, -16.16, -2.1], ["Al", -5.03, -23.12, -2.78], ["Al", 0.9, -5.41, -2.93], ["Al", 3.3, -5.97, -1.62], ["Al", -3.17, -11.37, -7.06], ["Al", -2.09, -10.92, -4.64], ["Al", -1.08, -9.78, -7.06], ["Al", -7.22, -10.12, -6.14], ["Al", 3.04, -6.38, -4.33], ["Al", 3.07, -6.71, -6.93], ["Al", -0.07, -19.97, -0.27], ["Al", -1.83, -7.09, -6.81], ["Al", -3.98, -21.47, -0.88], ["Al", -5.51, -12.33, -9.89], ["Al", -5.4, -10.0, -8.29], ["Al", 2.4, -10.14, 2.89], ["Al", -3.61, -15.91, -2.61], ["Al", -4.63, -13.53, -1.67], ["Al", -2.71, -13.33, -3.43], ["Al", -7.08, -14.86, -1.59], ["Al", 1.43, -8.14, -1.89], ["Al", 2.55, -11.04, -0.02], ["Al", 3.9, -8.44, -2.69], ["Al", -4.74, -11.9, -4.72], ["Al", -7.17, -14.88, -7.09], ["Al", -7.39, -12.66, -5.37], ["Al", -5.43, -12.81, -7.21], ["Al", -1.2, -16.54, 4.88], ["Al", 0.96, -14.9, 6.59], ["Al", -3.28, -16.57, 2.83], ["Al", -7.14, -5.99, -3.66], ["Al", 4.45, -11.54, 4.23], ["Al", -6.31, -18.7, 1.66], ["Al", 1.35, -15.28, -0.32], ["Al", 0.49, -14.61, 3.92], ["Al", 2.37, -15.33, 2.11], ["Al", 3.16, -12.83, 2.36], ["Al", -2.12, -14.13, 2.98], ["Al", 4.91, -11.04, 1.37], ["Al", -7.63, -17.54, -0.67], ["Al", -5.47, -19.36, -0.74], ["Al", -5.74, -17.65, -2.83], ["Al", -10.22, -11.22, -2.2], ["Al", -6.59, -8.61, -1.49], ["Al", -6.52, -8.65, -4.06], ["Al", -0.86, -4.23, -1.08], ["Al", -3.48, -18.3, -16.14], ["Al", -4.56, -6.95, -3.02], ["Al", -3.52, -5.12, -1.15], ["Al", -6.17, -5.88, -1.08], ["Al", -7.95, -20.55, 2.94], ["Al", -5.86, -21.5, 1.28], ["Al", 4.02, -20.25, -11.42], ["Al", 5.27, -18.84, -9.23], ["Al", -0.16, -22.15, -12.65], ["Al", -5.06, -14.48, 2.78], ["Al", -6.04, -13.31, 0.51], ["Al", 0.43, -8.34, 4.15], ["Al", 5.88, -16.08, -13.14], ["Al", -7.55, -15.48, 1.1], ["Al", -6.36, -10.63, 0.37], ["Al", 1.01, -6.02, -0.2], ["Al", -9.76, -15.81, -0.57], ["Al", -9.25, -13.74, -2.83], ["Al", 9.45, -18.75, -5.21], ["Al", 4.31, -23.02, -10.79], ["Al", 4.71, -21.29, -8.31], ["Al", 2.6, -10.81, -17.0], ["Al", 6.54, -21.26, -10.38], ["Al", -1.78, -23.94, -11.39], ["Al", 1.78, -21.74, -10.86], ["Al", 9.43, -17.73, -7.69], ["Al", -0.75, -26.69, -10.7], ["Al", 2.45, -22.56, -8.38], ["Al", 2.25, -9.65, -14.17], ["Al", -4.53, -15.99, -16.89], ["Al", -2.79, -13.99, -17.0], ["Al", 3.16, -25.02, -9.26], ["Ca", 5.17, -10.57, -9.98], ["Ca", -2.53, -15.34, -14.32], ["Ca", 7.44, -9.12, -15.49], ["Ca", 4.07, -16.33, -7.32], ["Ca", 5.65, -14.17, -4.87], ["Ca", 2.15, -19.51, -8.8], ["Ca", 3.53, -16.89, -11.15], ["Ca", 7.51, -11.91, -7.39], ["Ca", 7.17, -16.27, -9.01], ["Ca", 5.77, -13.73, -11.11], ["Ca", -2.42, -18.34, -12.66], ["Ca", -1.06, -20.35, -15.63], ["Ca", 1.95, -6.76, -9.85], ["Ca", 1.79, -18.43, -5.54], ["Ca", -3.54, -23.81, -9.0], ["Ca", -0.08, -23.71, -9.0], ["Ca", -1.5, -20.9, -10.06], ["Ca", -0.2, -12.86, -8.09], ["Ca", -3.91, -15.27, -10.95], ["Ca", -1.66, -16.04, -7.85], ["Ca", 0.0, -15.18, -11.22], ["Ca", 0.65, -11.38, -12.07], ["Ca", -2.61, -10.61, -9.92], ["Ca", -7.7, -13.28, -12.35], ["Ca", 5.84, -8.28, -7.8], ["Ca", -5.48, -13.82, -15.0], ["Ca", -1.13, -16.28, -4.33], ["Ca", -3.88, -18.45, -5.75], ["Ca", 3.27, -11.36, -3.48], ["Ca", 0.16, -13.02, -4.58], ["Ca", 2.58, -15.44, -3.35], ["Ca", -6.3, -18.0, -8.33], ["Ca", 3.36, -17.4, 0.02], ["Ca", -2.54, -18.74, -2.05], ["Ca", 4.52, -13.71, -0.37], ["Ca", -4.5, -22.91, -5.81], ["Ca", -3.98, -8.77, -5.66], ["Ca", -8.29, -11.95, -8.33], ["Ca", 0.46, -8.1, -4.95], ["Ca", 1.5, -4.13, -5.97], ["Ca", -2.01, -22.07, -3.25], ["Ca", 0.33, -12.75, 1.4], ["Ca", -1.59, -14.59, -0.85], ["Ca", 3.68, -8.24, 0.49], ["Ca", -0.44, -10.84, -1.96], ["Ca", -4.0, -10.26, -2.15], ["Ca", -5.68, -15.02, -4.53], ["Ca", -3.25, -19.55, 1.61], ["Ca", -0.36, -17.12, 1.6], ["Ca", -4.74, -16.35, 0.17], ["Ca", 3.28, -15.69, -15.12], ["Ca", 5.83, -13.42, -14.62], ["Ca", -7.14, -11.51, -2.57], ["Ca", -1.57, -7.42, -1.72], ["Ca", -2.03, -5.06, -4.11], ["Ca", -9.56, -8.22, -3.15], ["Ca", 3.74, -14.58, 4.95], ["Ca", -10.26, -11.48, -5.17], ["Ca", 1.2, -19.31, -12.71], ["Ca", -2.99, -22.41, -13.78], ["Ca", -3.49, -11.75, 1.33], ["Ca", -1.3, -11.06, 4.06], ["Ca", 0.18, -8.91, 1.03], ["Ca", 0.75, -5.23, 2.76], ["Ca", 7.63, -20.24, -7.6], ["Ca", 1.55, -11.97, 5.53], ["Ca", -9.34, -17.74, 2.08], ["Ca", -6.31, -17.09, 4.17]]}, "notes_on_the_results": {"doubts": ["In the relaxation up to 89% of a cell's atoms on sites moved by over 0.6 Å, so the lattice has partly rebuilt itself, and the name says only how it began.", "A cell changed its shape by 7%, which a film's surroundings might not allow."]}, "run_times": ["relaxations with the learned potential PET-MAD, and not DFT, 4 runs (204 atoms): 26 to 232 s each on 4 vCPUs (Intel Xeon).", "PBEsol relaxation, in VASP, 5 runs (204 atoms): 811 to 4,139 s each on 32 vCPUs (AMD EPYC, Intel Xeon).", "r²SCAN single point with optical matrix elements, in VASP, 6 runs (204 atoms): 2,235 to 6,645 s each on 32 vCPUs (AMD EPYC, Intel Xeon).", "PBEsol single point with optical matrix elements, in VASP, 6 runs (204 atoms): 1,524 to 3,522 s each on 32 vCPUs (AMD EPYC, Intel Xeon).", "LDA single point with optical matrix elements, in VASP, 6 runs (204 atoms): 1,117 to 2,671 s each on 32 vCPUs (AMD EPYC)."]}